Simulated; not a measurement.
{"formula": "Zr2AgGe2", "space_group": "P4/mbm", "property": "plasma frequency and Fermi velocity", "method": {"name": "r²SCAN", "program": "The DFT code and BoltzTraP2 26.3.1", "known_error": "In our tests on 28 metals, its plasma frequencies missed the measured ones by 13% in the median and were mostly too high, most of all in the magnets Fe and FeSn, at 1.7 and 2.6 times the measured."}, "notes": ["BoltzTraP2 interpolated the bands from 729 irreducible k-points. The sums over the Fermi surface are at 300 K, without spin–orbit coupling. The plasma frequency is Drude's, unscreened. All electrons are taken to have one mean free path λ, which isn't calculated. Correlations that make electrons heavier are left out."], "structure": {"cell": {"a": 6.903, "c": 3.894}, "sites": [["Zr", "4g", 0.178, 0.678, 0], ["Ag", "2b", 0, 0, 0.5], ["Ge", "4h", 0.3736, 0.8736, 0.5]], "relaxed_in": "r²SCAN", "starting_structure": "a calculated one from the Alexandria database"}, "values": {"plasma_frequency_eV": 2.57, "rms_fermi_velocity_1e5_m_per_s": 4.08, "resistivity_times_mean_free_path_1e-16_ohm_m2": 31.9, "lowest_plasma_frequency_eV": 1.84, "highest_plasma_frequency_eV": 3.61, "resistivity_times_mean_free_path_along_best_axis_1e-16_ohm_m2": 16.6, "resistivity_times_mean_free_path_along_worst_axis_1e-16_ohm_m2": 59.3}, "ground_state": {"method": "r²SCAN", "program": "dft", "energy_above_hull_meV_per_atom": 112, "magnetic_order": "none"}, "notes_on_the_results": {"notes": ["The plasma frequency is 1.84 eV in the ab plane and 3.61 along c, with a root mean square of 2.57. On their own k-mesh, these sums have 0.28 states per eV and atom at the Fermi level.", "The resistivity times λ is 59.3 × 10⁻¹⁶ Ω m² in the ab plane and 16.6 along c, with a harmonic mean of 31.9."]}, "run_times": {"this_property": ["r²SCAN single point with band energies (10 atoms, 224 k-points, bands at 54 k-points): 24 s on 4 vCPUs (Intel Xeon).", "r²SCAN single point with band energies, 6 runs (10 atoms, 224 k-points): from 11 s (bands at 120 k-points) to 22 s (bands at 320 k-points) on 16 vCPUs (Intel Xeon), summing to 95 s.", "BoltzTraP2, band interpolation and Boltzmann transport, 4 runs (10 atoms, 6 bands): from 3 s (54 irreducible k-points) to 5 s (729 irreducible k-points) on 4 vCPUs (AMD EPYC), summing to 14 s.", "Together these used 28 vCPU-minutes."]}}